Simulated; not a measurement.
{"formula": "Ta4Cr2C3As3", "space_group": "C2/c", "property": "magnetic ground state among collinear orders", "method": {"name": "r²SCAN", "program": "dft", "known_error": "On metals of V to Ni other than oxides and halides in our tests, it told rightly whether a magnet has a net moment or is an antiferromagnet in 82 of 96, made strong magnets' net moments 14% too large on average, and gave moments to 13 of 22 that have no magnetic order. Its competing phases and elements may have used any of our builds. Put on one zero, their energies agreed within 0.13 meV per atom in nine of ten, but about one magnetic run in fifty ended in another state."}, "notes": ["The moments are spins alone, and a site's is that within a sphere whose radius is about 0.4 of its atom's shortest bond.", "A label such as Ta1 counts that element's sites, in the structure's order.", "The values with spin–orbit coupling rest on a further run, with no atom moved and the spins started along c. All the others leave it out.", "The polarisation is averaged over about 0.1 eV.", "Moments that are too large can reverse the polarisation's sign, as they do in iron.", "r²SCAN puts the magnetic metals Cr, Fe and Co too low in energy beside many of their compounds, so one that has been made can seem unstable, most of all where that element is among its competing phases.", "In our tests r²SCAN made most magnetic metals' net moments too large, a few by over half. A weak moment can be several times too large, and even a large one may not be real."], "caution": "Some of these results are doubtful; see the notes after them.", "values": {"magnetic_order": "ferromagnetic", "kind_of_order_is_decided_in_this_method": false, "net_moment_μB_per_formula_unit": 4.59, "magnetisation_T": 0.33, "site_moments_μB": {"Ta1": -0.03, "Ta2": -0.04, "Cr": 2.31, "C2": -0.04, "As1": -0.05, "As2": -0.06}, "spin_polarisation_at_fermi_level_percent": 39, "with_spin_orbit": {"sizes_of_spin_moments_μB": {"Cr": 2.31}, "net_spin_moment_μB_per_formula_unit": 4.59}, "without_it_on_the_same_k_points": {"sizes_of_spin_moments_μB": {"Cr": 2.31}, "net_spin_moment_μB_per_formula_unit": 4.58}, "list_of_orders": [{"order": "parallel spins", "energy_meV_per_magnetic_atom": 0}, {"order": "spins opposed in all of the Cr–Cr pairs at 2.91 Å, none at 3.60 Å and none at 4.45 Å", "energy_meV_per_magnetic_atom": 10.8}, {"order": "spins opposed in half of the Cr–Cr pairs at 2.91 Å, none at 3.60 Å and none at 4.45 Å", "energy_meV_per_magnetic_atom": 14.4}, {"order": "spins opposed in none of the Cr–Cr pairs at 2.91 Å, none at 3.60 Å and half at 4.45 Å", "energy_meV_per_magnetic_atom": 25}]}, "structure": {"cell": {"a": 9.805, "b": 5.659, "c": 12.191, "beta": 105.75}, "sites": [["Ta", "8f", 0.115, 0.0924, 0.0954], ["Ta", "8f", 0.2223, 0.0795, 0.4048], ["Cr", "8f", 0.048, 0.4183, 0.9035], ["C", "4c", 0.25, 0.25, 0], ["C", "8f", 0.0828, 0.2524, 0.4999], ["As", "4e", 0, 0.8999, 0.25], ["As", "8f", 0.1574, 0.4266, 0.2504]], "relaxed_in": "r²SCAN", "starting_structure": "a calculated one from the Open Quantum Materials Database"}, "ground_state": {"method": "r²SCAN", "program": "dft", "energy_above_hull_meV_per_atom": 116}, "notes_on_the_results": {"notes": ["By their coarse meshes of k-points, the list's energies can be several meV off.", "The magnetic order is undecided, since the lowest states are too close to rank with confidence. One of them has opposed spins and no net moment, and the values are for another.", "This is the lowest state found from 14 collinear starts. The list's distances and energies, per Cr, are from rougher runs with fewer k-points, on the structure relaxed from parallel spins. With the two compared states relaxed and with the full k-points, the best other state lies 1.4 meV per Cr higher. The list leaves out further states, from +26 up."]}}